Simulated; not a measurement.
{"formula": "PaPu2F11", "space_group": "Ibam", "property": "relaxed structure and formation energy", "method": {"name": "r²SCAN+U (U = 1 eV on Pu)", "program": "dft", "known_error": "On 18 oxides and halides of Np and Pu in our tests, each left out of the fit of its elements' energies, it missed measured formation enthalpies by 0.04 eV per atom on average, but, partly against estimated enthalpies, it put some halides 0.05 to 0.27 too low."}, "notes": ["A learned potential took the relaxation's first steps, and DFT finished it. No distortion of lower symmetry was looked for, except any that an order of spins or orbitals brings, so the crystal may be unstable against one.", "The values with spin–orbit coupling rest on a further run, with no atom moved and the spins started along c. All the others leave it out.", "The hull is built from a list of measured and predicted phases of these elements, in the same method. Most of those were relaxed by a learned potential and then loosely by DFT, which in a few left the potential's cell as it was.", "The energies of the metals with a U, and of O₂, F₂ and Cl₂, each have a shift that is fitted to measured formation enthalpies.", "The density takes Pu's mass number as 244.", "A label such as F1 counts that element's sites, in the structure's order.", "The formation energy is relative to tetragonal Pa, Pu's fitted energy and F₂'s fitted energy.", "Our list of phases has no other structure of this formula, so none was compared.", "Few compounds of Pa have been made, so a missing competing phase is likelier than usual.", "The moments on plutonium are the spins alone, without the orbital moment, which opposes the spin and is usually as large or larger. The real moments on plutonium, and their order, may be quite different, or they may vanish. With five 5f electrons plutonium's real moment is about 1 μB at most, and with six it is zero, so a larger spin here doesn't mean a larger real moment.", "Protactinium and plutonium have no stable isotopes, so this crystal is radioactive.", "Its two gaps alone don't show whether spin–orbit coupling has inverted the bands.", "The formation energy isn't corrected for spin–orbit coupling.", "In our tests on NpO₂ and PuO₂, the gap in r²SCAN+U was 0.9 to 1.4 eV too narrow (against the measured gaps in McCleskey et al., J. Appl. Phys. 113, 013515, 2013).", "With spin–orbit coupling a gap in r²SCAN+U is usually too narrow, unless the bands are inverted, so it needn't be nearer the real one than the gap without.", "r²SCAN+U can choose the wrong magnetic order, or give one to a crystal that really has none."], "caution": "Some of these results are doubtful; see the notes after them.", "values": {"formation_energy_eV_per_atom": -4.067, "energy_above_hull_meV_per_atom": 83, "band_gap_eV": 0.24, "gap_is_direct": false, "least_direct_gap_eV": 0.29, "density_g_per_cm3": 6.1, "volume_Å3_per_atom": 18.05, "magnetic_order": "ferromagnetic", "kind_of_order_is_decided_in_this_method": false, "net_moment_μB_per_formula_unit": 10.0, "band_gap_with_spin_orbit_eV": 0.05, "dimensions_of_bonding": 3, "is_polar": false, "nearest_neighbours_Å": {"Pa–F": 2.22, "Pu–F": 2.24}, "neighbours": {"Pa": "8 F at 2.22 Å [PaF₈ square antiprism]", "Pu": "7 F at 2.24 to 2.40 Å", "F1": "2 Pu at 2.28 Å (180° apart)", "F2": "2 Pu at 2.24 and 2.29 Å (161° apart)", "F3": "1 Pa at 2.22 Å and 1 Pu at 2.38 Å", "F4": "1 Pa at 2.22 Å and 1 Pu at 2.40 Å"}, "lowest_mixture_of_other_formulas": [{"formula": "PuF3", "space_group": "P6_3cm", "share_of_atoms": 0.571, "formation_energy_eV_per_atom": -4.229, "structure_is_by_analogy": true}, {"formula": "PaF5", "space_group": "I-42d", "share_of_atoms": 0.429, "formation_energy_eV_per_atom": -4.045, "structure_is_from": "our own calculations"}], "energy_above_that_mixture_meV_per_atom": 83}, "structure": {"cell": {"a": 8.432, "b": 10.767, "c": 11.132}, "sites": [["Pa", "4a", 0, 0, 0.25], ["Pu", "8j", 0.1401, 0.3188, 0], ["F", "4d", 0.5, 0, 0], ["F", "8j", 0.1271, 0.7186, 0], ["F", "16k", 0.0866, 0.162, 0.1456], ["F", "16k", 0.2039, 0.0647, 0.3591]], "relaxed_in": "r²SCAN+U (U = 1 eV on Pu)", "before_relaxation": {"source": "a calculated one from the Alexandria database", "space_group": "Ibam", "cell": {"a": 8.396, "b": 10.663, "c": 11.323}, "sites": [["Pa", "4a", 0, 0, 0.25], ["Pu", "8j", 0.1421, 0.3187, 0], ["F", "4d", 0.5, 0, 0], ["F", "8j", 0.1279, 0.7184, 0], ["F", "16k", 0.0887, 0.1657, 0.1455], ["F", "16k", 0.2078, 0.0669, 0.3595]]}}, "notes_on_the_results": {"notes": ["Through its 8 F, Pa shares corners with 8 Pu. Through its 7 F, Pu shares corners with 4 Pa and 3 Pu.", "The magnetic order is undecided, since the lowest states are too close to rank with confidence.", "The gap depends on the order: in r²SCAN+U and on the same k-points, another state, with opposed spins and no net moment, has a gap that is 0.06 eV wider.", "Occupations of the f shells' natural orbitals, out of 1 for each spin, with U = 1 eV on Pu: Pu, majority 0.99 × 2, 0.98 × 3, 0.06, 0.03 and minority 0.04, 0.03 × 2, 0.02 × 2, 0.01 × 2. These 5f orbitals are found without spin–orbit coupling, which would mix them, so the real states are combinations of them.", "The electrons with a U may settle in several states, and this is the lowest that a search found in this cell.", "The band gap is indirect, from Γ to the zone-boundary point k = (0.5, 0.5, 0). Both edges of the gap belong to the majority spin. The least direct gap within one spin lies at the zone-boundary point k = (0, 0, 1). Here k is in the reciprocal axes of the conventional cell."]}, "run_times": {"relaxation_and_ground_state": ["The learned potential PET-OMat, first guess at the structure, which DFT may not use (28 atoms): 13 s on 4 vCPUs (AMD EPYC).", "r²SCAN+U single point, 4 runs (28 atoms, spin-polarised): from 89 s (16 k-points, light settings) to 3.9 min (3×3×3 k-mesh) on 4 vCPUs (Intel Xeon), summing to 11 min.", "r²SCAN+U single point, 14 runs (spin-polarised): from 55 s (28 atoms, 45 k-points, light settings) to 5.8 min (28 atoms, 96 k-points) on 16 vCPUs (Intel Xeon), summing to 39 min.", "r²SCAN+U search for the lowest filling of the orbitals, 2 runs (28 atoms, 2×2×2 k-mesh, spin-polarised, light settings): 1.8 to 6.8 min each on 4 vCPUs (Intel Xeon).", "r²SCAN+U relaxation (28 atoms, 96 k-points, spin-polarised, 7 steps): 12 min on 16 vCPUs (Intel Xeon).", "r²SCAN+U single point with band energies, 3 runs (28 atoms, spin-polarised): from 82 s (3×3×3 k-mesh, bands at 12 k-points) to 2.9 min (96 k-points, bands at 52 k-points) on 16 vCPUs (Intel Xeon), summing to 6.7 min.", "r²SCAN+U+SOC single point with band energies, 2 runs (28 atoms, 3×3×3 k-mesh): 14 min (bands at 12 k-points) and 50 min (with a search for the band edges over many further k-points) on 16 vCPUs (Intel Xeon).", "Together these used 34 vCPU-hours."]}}